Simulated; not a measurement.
{"formula": "Gd2IrO6", "space_group": "P2_12_12_1", "property": "surface energy and band edges", "of": {"face": "(1 2 0)", "termination": "half a plane of O, with half a plane of O at 0.15 Å, O at 0.53 Å, IrO at 0.75 Å, O at 0.94 Å, Gd2IrO7 at 1.17 Å and Gd at 1.59 Å beneath it as cut"}, "method": {"name": "r²SCAN on a slab", "program": "dft", "known_error": "Magnets with a gap are untested, and on ten faces of other crystals ionisation energies were on average 0.8 eV too low in r²SCAN and 0.4 eV off in HSE06, and up to 1.7 and 1.1 too low."}, "notes": ["The slab was started in the crystal's magnetic order, and no other was tried at the face.", "The band edges are the crystal's own, and leave out the face's states in the gap.", "The moments are sizes, for each element's outermost atoms, however deep those lie. Each is within a sphere whose radius is about 0.4 of its atom's shortest bond, so a change in that bond at the face changes the value by that alone.", "The cut isn't flat, but goes round some atoms.", "The cut breaks 10.1 Gd–O (2.30 to 2.58 Å) and 2.9 Ir–O (1.93 Å) bonds per nm², for the two new faces together.", "The slab's atoms weren't shaken in DFT, so any distortion that orders the orbitals at the face may have been missed. In our tests with a U on six faces whose ions have a choice of orbitals, shaking lowered two surface energies, by 12 and 23%.", "The slab is bare and stoichiometric. A learned potential (PET-OMat, with Tb for Gd) chose its cut and starting positions, from which r²SCAN relaxed it, with its middle held. A reconstruction may have been missed.", "The remaining notes are on the crystal's structure and ground state.", "With spin–orbit coupling a gap in r²SCAN is usually too narrow, so it needn't be nearer the real one than the gap without.", "The magnetic orders were compared without spin–orbit coupling, which is strong on Ir, and can change which is lowest.", "r²SCAN can choose the wrong magnetic order, or give one to a crystal that really has none."], "caution": "Some of these results are doubtful; see the notes after them.", "values": {"surface_energy_J_per_m2": 1.09, "ionisation_energy_eV": 6.19, "electron_affinity_eV": 5.16, "gap_at_face_eV": 0.52, "filled_surface_states_above_valence_top_eV": 0.51, "tensile_surface_stress_averaged_over_directions_N_per_m": 1.3, "outer_atoms_move_out_from_slab_middle_A": {"O": 0.01}, "moment_within_spheres_of_topmost_atoms_μB": {"Ir": 0.29, "Gd": 6.82}, "their_moment_within_spheres_in_the_crystal_μB": {"Ir": 1.09, "Gd": 6.86}}, "structure": {"cell": {"a": 5.303, "b": 9.189, "c": 9.9}, "sites": [["Gd", "4a", 0.0232, 0.1022, 0.4652], ["Gd", "4a", 0.0379, 0.2183, 0.8689], ["Ir", "4a", 0.0447, 0.4962, 0.3534], ["O", "4a", 0.0703, 0.8477, 0.0232], ["O", "4a", 0.1597, 0.941, 0.2928], ["O", "4a", 0.1763, 0.6338, 0.8185], ["O", "4a", 0.1846, 0.6404, 0.2374], ["O", "4a", 0.2303, 0.1122, 0.0705], ["O", "4a", 0.2499, 0.589, 0.4956]], "relaxed_in": "r²SCAN", "starting_structure": "a guess, made by putting other elements into another crystal's structure, and relaxing or resizing it with learned potentials", "slab": {"atoms": 216, "thickness_A": 20.8, "surface_cell": {"a": 9.9, "b": 14.04, "gamma": 90.0}}}, "ground_state": {"method": "r²SCAN", "program": "dft", "energy_above_hull_meV_per_atom": 0, "magnetic_order": "antiferromagnetic"}, "notes_on_the_results": {"notes": ["Relaxing moves O atoms by up to 1.2 Å, so the values are of a face that has rearranged, and may no longer end as it was cut.", "A calculation of the band edges in HSE06 failed.", "The values leave out spin–orbit coupling, which takes the crystal's gap from 1.02 to 0.81 eV, and can move both band edges.", "Another cut of this face, which the learned potential puts about as low or lower, wasn't calculated to the end or failed a check.", "The remaining notes are on the crystal's structure and ground state.", "The ground state's band edges weren't searched for again with spin–orbit coupling, so its gap with that may be too wide.", "Without a U, the gap in r²SCAN of a compound with moments on an open d shell can be several times too narrow."]}, "run_times": {"this_property": ["The learned potential PET-OMat, first guess at the structure, which DFT may not use (72 atoms): 13 s on 4 vCPUs (AMD EPYC).", "The learned potential PET-OMat, screening and relaxations of candidate slabs, 6 runs: from 9 s (at most 96 atoms) to 9.4 min (at most 200 atoms, 5 faces) on 16 vCPUs, summing to 22 min.", "r²SCAN relaxation in a fixed cell, 5 runs (144 atoms, 4 k-points, spin-polarised, cell with vacuum): from 4.8 min (8 steps) to 26 min (11 steps) on 16 vCPUs, summing to 66 min.", "r²SCAN relaxation in a fixed cell, 5 runs (216 atoms, spin-polarised, cell with vacuum): from 11 min (6 k-points, 7 steps) to 33 min (9 k-points, 8 steps) on 32 vCPUs (Intel Xeon), summing to 94 min.", "r²SCAN single point, 16 runs (spin-polarised): from 2.4 min (144 atoms, 4 k-points, cell with vacuum) to 18 min (216 atoms, 9 k-points, cell with vacuum) on 16 vCPUs, summing to 2.2 h.", "r²SCAN single point, 2 runs (216 atoms, 12 k-points, spin-polarised, cell with vacuum): 15 to 20 min each on 32 vCPUs (Intel Xeon).", "r²SCAN single point with band energies, 4 runs (spin-polarised): from 72 s (72 atoms, 8 k-points, bands at 1 k-point) to 54 min (216 atoms, 6 k-points, bands at 12 k-points, cell with vacuum) on 16 vCPUs (Intel Xeon), summing to 1.9 h.", "r²SCAN single point with band energies, 2 runs (216 atoms, 12 k-points, bands at 14 k-points, spin-polarised, cell with vacuum): 22 to 23 min each on 32 vCPUs (Intel Xeon).", "HSE06 single point with band energies (72 atoms, 4 k-points, bands at 3 k-points, spin-polarised): 3.5 min on 32 vCPUs (AMD EPYC).", "HSE06 single point, out of memory, 2 runs (144 atoms, 4 k-points, spin-polarised, cell with vacuum): 1.9 to 2.5 min each on 16 vCPUs (Intel Xeon).", "HSE06 single point, 3 runs (144 atoms, 4 k-points, spin-polarised, cell with vacuum): 17 to 20 min each on 32 vCPUs (Intel Xeon), summing to 54 min.", "Together these used 215 vCPU-hours.", "These runs were for 5 cuts of its faces together."]}}